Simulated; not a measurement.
{"formula": "VCrFe2", "space_group": "Cmm2", "property": "relaxed structure and formation energy", "method": {"name": "r²SCAN", "program": "dft", "known_error": "On magnetic metals in our tests, it missed measured formation enthalpies by 0.08 eV per atom and volumes by 2% on average. Its competing phases and elements may have used any of our builds. Put on one zero, their energies agreed within 0.13 meV per atom in nine of ten, but about one magnetic run in fifty ended in another state."}, "notes": ["A learned potential took the relaxation's first steps, and DFT finished it. No distortion of lower symmetry was looked for, except any that an order of spins or orbitals brings, so the crystal may be unstable against one.", "The hull is built from a list of measured and predicted phases of these elements, in the same method. Most of those were relaxed by a learned potential and then loosely by DFT, which in a few left the potential's cell as it was.", "In our tests the cohesive energies of 22 transition metals missed by 0.4 eV per atom on average, and a compound carries its elements' errors in proportion.", "The states at the Fermi level are averaged over about 0.1 eV.", "A label such as Fe1 counts that element's sites, in the structure's order.", "The formation energy is relative to bcc V, antiferromagnetic bcc Cr and ferromagnetic bcc Fe.", "Our list of phases has no other structure of this formula, so none was compared.", "The relaxed crystal is itself among the listed phases, one from the Materials Project.", "r²SCAN puts the magnetic metals Cr, Fe and Co too low in energy beside many of their compounds, so one that has been made can seem unstable, most of all where that element is among its competing phases. In our tests, the formation energies of CoSb, Co₂P, Zr₂Co, HfCo₂, FeGe, FeSi and Cr₃Si lay about 0.1 to 0.2 eV per atom above measured ones, but those of Pt's alloys with Cr or Fe (CrPt₃, FePt, FePt₃ and Fe₃Pt) lay about as far below.", "r²SCAN can give a metal moments that are too large, or that the real one lacks, and can choose the wrong order."], "structure": {"cell": {"a": 2.904, "b": 3.997, "c": 8.118}, "sites": [["V", "2a", 0, 0, 0], ["Cr", "2b", 0, 0.5, 0.2545], ["Fe", "2a", 0, 0, 0.4995], ["Fe", "2b", 0, 0.5, 0.744]], "relaxed_in": "r²SCAN", "before_relaxation": {"source": "a calculated one from the Alexandria database", "space_group": "Cmm2", "cell": {"a": 2.912, "b": 4.004, "c": 8.077}, "sites": [["V", "2a", 0, 0, 0], ["Cr", "2b", 0, 0.5, 0.2582], ["Fe", "2a", 0, 0, 0.5025], ["Fe", "2b", 0, 0.5, 0.7468]]}}, "values": {"formation_energy_eV_per_atom": 0.064, "energy_above_hull_meV_per_atom": 159, "cohesive_energy_eV_per_atom": 4.31, "band_gap_eV": 0.0, "states_at_fermi_level_per_eV_per_atom": 0.71, "unenhanced_sommerfeld_coefficient_mJ_per_K2_per_mol_of_atoms": 1.68, "density_g_per_cm3": 7.56, "volume_Å3_per_atom": 11.78, "magnetic_order": "antiferromagnetic", "kind_of_order_is_decided_in_this_method": true, "net_moment_μB_per_formula_unit": 0.0, "dimensions_of_bonding": 3, "is_polar": true, "nearest_neighbours_Å": {"Cr–Fe": 2.46, "Fe–Fe": 2.46, "V–V": 2.47}, "neighbours": {"V": "6 V (4 at 2.47 and 2 at 2.90 Å), 4 Cr (2 at 2.52 and 2 at 2.87 Å) and 4 Fe (2 at 2.53 and 2 at 2.88 Å)", "Cr": "4 Fe (2 at 2.46 and 2 at 2.82 Å), 6 Cr (4 at 2.47 and 2 at 2.90 Å) and 4 V (2 at 2.52 and 2 at 2.87 Å)", "Fe1": "10 Fe (6 at 2.46 to 2.47 and 4 at 2.82 to 2.90 Å) and 4 Cr (2 at 2.46 and 2 at 2.82 Å)", "Fe2": "10 Fe (6 at 2.46 to 2.47 and 4 at 2.82 to 2.90 Å) and 4 V (2 at 2.53 and 2 at 2.88 Å)"}, "lowest_mixture_of_other_formulas": [{"formula": "VFe2", "space_group": "I4/mmm", "share_of_atoms": 0.75, "formation_energy_eV_per_atom": -0.127, "structure_is_by_analogy": true}, {"formula": "Cr", "share_of_atoms": 0.25}], "energy_above_that_mixture_meV_per_atom": 159}, "run_times": {"relaxation_and_ground_state": ["The learned potential PET-OMat, first guess at the structure, which DFT may not use (4 atoms): 9 s on 4 vCPUs (AMD EPYC).", "r²SCAN single point, 3 runs (4 atoms, spin-polarised): from 36 s (243 k-points) to 1.9 min (960 k-points, light settings) on 4 vCPUs (Intel Xeon), summing to 4.3 min.", "r²SCAN relaxation, 5 runs (spin-polarised): from 13 s (8 atoms, 400 k-points, 8 steps) to 58 s (4 atoms, 4,608 k-points, 7 steps) on 16 vCPUs, summing to 2.6 min.", "r²SCAN single point, 20 runs (light settings): from 12 s (4 atoms, 1,024 k-points) to 1.9 min (8 atoms, 512 k-points, spin-polarised) on 4 vCPUs (Intel Xeon), summing to 16 min.", "r²SCAN single point, 5 runs (8 atoms, spin-polarised): from 21 s to 37 s (both of those: 512 k-points, light settings) on 16 vCPUs, summing to 2.5 min.", "r²SCAN single point with band energies (8 atoms, 2,304 k-points, bands at 450 k-points, spin-polarised): 2.1 min on 16 vCPUs (Intel Xeon).", "Together these used 3.2 vCPU-hours."]}}